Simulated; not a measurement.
{"formula": "Rb2LiCoO4", "space_group": "Fddd", "property": "effective masses", "method": {"name": "r²SCAN+U without spin–orbit coupling or phonons, as the bare bands' conductivity masses, averaged over each edge's carriers at 300 K", "program": "The DFT code and BoltzTraP2 26.3.1"}, "notes": ["A carrier's mass is the harmonic mean over directions.", "The distance to the next band is the least at one k-point, among the states within 0.1 eV of the edge.", "The masses are averaged over magnetic domains.", "The moments are held in their order, which a real crystal may have lost at 300 K. Another order, even of nearly the same energy, can halve or double a heavy mass.", "Values are capped at 50 mₑ. A heavier mass is only rough, and the interpolation's noise can make it far too light.", "These masses can depend strongly on the U, and with the same U two codes differed by a quarter in one of our tests. Real carriers in such a crystal may hop as small polarons, which are left out.", "The remaining notes are on the crystal's structure and ground state.", "In our tests on oxides, the gap in r²SCAN with a U missed measured ones by 0.5 eV on average, and was about as often too wide as too narrow.", "r²SCAN+U can choose the wrong magnetic order, or give one to a crystal that really has none."], "caution": "Some of these results are doubtful; see the notes after them.", "values": {"electron_mass_mₑ": 16, "electron_masses_by_direction_mₑ": {"along b": 9.2, "along a": 15, "along c": "over 50"}, "electron_density_of_states_mass_mₑ": 9.9, "effective_density_of_conduction_states_at_300_K_per_cm3": 7.8e+20, "distance_to_the_next_conduction_band_of_its_spin_eV": 0.02, "hole_mass_mₑ": 9.0, "hole_masses_by_direction_mₑ": {"along b": 3.7, "along a": 16, "along c": "over 50"}, "hole_density_of_states_mass_mₑ": 11, "effective_density_of_valence_states_at_300_K_per_cm3": 9e+20, "distance_to_the_next_valence_band_of_its_spin_eV": 0.0}, "structure": {"origin_choice": 2, "cell": {"a": 4.873, "b": 11.799, "c": 19.442}, "sites": [["Rb", "16g", 0.125, 0.125, 0.2998], ["Li", "8a", 0.125, 0.125, 0.125], ["Co", "8b", 0.125, 0.125, 0.625], ["O", "32h", 0.1022, 0.2844, 0.8342]], "relaxed_in": "r²SCAN+U (U = 2.3 eV on Co)", "starting_structure": "a calculated one from the Alexandria database"}, "ground_state": {"method": "r²SCAN+U", "program": "dft", "energy_above_hull_meV_per_atom": 110, "magnetic_order": "antiferromagnetic"}, "notes_on_the_results": {"notes": ["Electrons: 9.24 mₑ along b, 15.2 along a and 79 along c, with a harmonic mean of 16.1. Their density-of-states mass, with all bands and valleys, is 9.88 mₑ. At the edge's own wavevector, the next band of its spin lies 0.08 eV higher. Among the states within 0.1 eV of the edge, that vertical distance falls to about 0.02 eV.", "Holes: 3.73 mₑ along b, 15.6 along a and 520 along c, with a harmonic mean of 8.98. Their density-of-states mass, with all bands and valleys, is 10.8 mₑ. At the edge's own wavevector, the next band of its spin lies 0.02 eV lower. Among the states within 0.1 eV of the edge, that vertical distance falls to zero.", "The gap of these bands, 1.17 eV, is well under HSE06's, 2.38, but HSE06 can overstate the gaps of such compounds, so either may be the nearer.", "The magnetic cell is twice as large as the crystal's primitive cell. That folds the bands, so the next band can be the same one, brought from another wavevector."], "on_the_method": {"known_error": "We have no test on magnets or on bands as narrow as its electrons' and holes', whose masses depend strongly on the functional and the U, and whose real carriers often hop as small polarons."}}, "run_times": {"this_property": ["r²SCAN+U single point with band energies, 5 runs (32 atoms, 72 k-points, spin-polarised): from 39 s (bands at 1 k-point) to 2.9 min (bands at 320 k-points) on 16 vCPUs (Intel Xeon), summing to 7.7 min.", "BoltzTraP2, band interpolation and Boltzmann transport (32 atoms, 20 bands, 211 irreducible k-points): 7 s on 4 vCPUs (Intel Xeon).", "Together these used 2.0 vCPU-hours."]}}